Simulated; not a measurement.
{"formula": "CaScF5", "space_group": "C2/c", "property": "elastic stiffness", "method": {"name": "r²SCAN, from the stresses under strains of about 1% with the atoms relaxed, at 0 K", "program": "dft", "known_error": "In our tests of r²SCAN on semiconductors and insulators without moments, the bulk modulus was typically 6% from the measured one (167 crystals), and the shear modulus 4%, mostly too high (57)."}, "notes": ["The constants are the independent ones, in Voigt's notation, with x along a and y in the plane of a and b.", "The first three moduli are a polycrystal's, as Hill's means of Reuss's and Voigt's bounds, and they give the sound speeds and the Debye temperature. The hydrostatic bulk modulus is a single crystal's, in the limit of zero pressure. The minimum conductivity is Cahill's estimate of what vibrations alone would carry in the same solid fully disordered, at high temperature, and isn't the crystal's.", "An elastically stable crystal can still have unstable vibrations.", "The remaining notes are on the crystal's structure and ground state.", "The gap of a halide in r²SCAN is typically 25 to 35% too narrow, by our tests."], "caution": "Some of these results are doubtful; see the notes after them.", "structure": {"cell": {"a": 9.204, "b": 6.637, "c": 7.815, "beta": 115.09}, "sites": [["Ca", "4e", 0, 0.4581, 0.25], ["Sc", "4a", 0, 0, 0], ["F", "4e", 0, 0.0909, 0.25], ["F", "8f", 0.0122, 0.3008, 0.9672], ["F", "8f", 0.236, 0.0239, 0.6225]], "relaxed_in": "r²SCAN", "starting_structure": "a calculated one from the Alexandria database"}, "values": {"bulk_modulus_GPa": 74.1, "shear_modulus_GPa": 31.3, "young_modulus_GPa": 82.2, "poisson_ratio": 0.32, "elastically_stable": true, "elastic_constants_GPa": {"C11": 180, "C12": 15.6, "C13": 56.6, "C22": 139, "C23": 46.0, "C33": 116, "C44": 30.5, "C55": 59.0, "C66": 14.9, "C15": 59.3, "C25": -18.7, "C35": -21.4, "C46": -9.4}, "density_g_per_cm3": 2.77, "hydrostatic_bulk_modulus_GPa": 73.5, "bulk_modulus_bounds_GPa": [73.5, 74.6], "shear_modulus_bounds_GPa": [20.5, 42.0], "universal_anisotropy_index": 5.3, "bulk_over_shear_modulus": 2.37, "young_moduli_along_x_y_z_GPa": [63.7, 119, 55.3], "linear_compressibilities_along_x_y_z_per_TPa": [3.87, 5.15, 4.58], "longitudinal_sound_speed_km_per_s": 6.47, "transverse_sound_speed_km_per_s": 3.36, "mean_sound_speed_km_per_s": 3.76, "debye_temperature_K": 450, "minimum_lattice_thermal_conductivity_W_per_m_K": 1.2}, "ground_state": {"method": "r²SCAN", "program": "dft", "energy_above_hull_meV_per_atom": 35, "magnetic_order": "none"}, "notes_on_the_results": {"notes": ["The crystal is so anisotropic that its polycrystal's shear modulus, and what follows from that, is only a rough guide."]}, "run_times": {"this_property": ["r²SCAN relaxation in a fixed cell for the elastic constants, 9 runs (14 atoms, 98 k-points): from 10 s (4 steps) to 15 s (5 steps) on 16 vCPUs (AMD EPYC), summing to 1.9 min."]}}